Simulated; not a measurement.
{"formula": "Ba3CaMg8", "space_group": "R3m", "property": "plasma frequency and Fermi velocity", "method": {"name": "r²SCAN", "program": "The DFT code and BoltzTraP2 26.3.1", "known_error": "In our tests on 28 metals, its plasma frequencies missed the measured ones by 13% in the median and were mostly too high, most of all in the magnets Fe and FeSn, at 1.7 and 2.6 times the measured."}, "notes": ["BoltzTraP2 interpolated the bands from 1030 irreducible k-points. The sums over the Fermi surface are at 300 K, without spin–orbit coupling. The plasma frequency is Drude's, unscreened. All electrons are taken to have one mean free path λ, which isn't calculated. Correlations that make electrons heavier are left out."], "structure": {"cell": {"a": 6.519, "c": 31.957}, "sites": [["Ba", "3a", 0, 0, 0], ["Ba", "3a", 0, 0, 0.1255], ["Ba", "3a", 0, 0, 0.5013], ["Ca", "3a", 0, 0, 0.6256], ["Mg", "3a", 0, 0, 0.3122], ["Mg", "3a", 0, 0, 0.8139], ["Mg", "9b", 0.1656, 0.8344, 0.8981], ["Mg", "9b", 0.1691, 0.8309, 0.3944]], "relaxed_in": "r²SCAN", "starting_structure": "a calculated one from the Alexandria database"}, "values": {"plasma_frequency_eV": 2.91, "rms_fermi_velocity_1e5_m_per_s": 3.3, "resistivity_times_mean_free_path_1e-16_ohm_m2": 21.2, "lowest_plasma_frequency_eV": 2.64, "highest_plasma_frequency_eV": 3.04, "resistivity_times_mean_free_path_along_best_axis_1e-16_ohm_m2": 19.7, "resistivity_times_mean_free_path_along_worst_axis_1e-16_ohm_m2": 25.0}, "ground_state": {"method": "r²SCAN", "program": "dft", "energy_above_hull_meV_per_atom": 19, "magnetic_order": "none"}, "notes_on_the_results": {"notes": ["The plasma frequency is 3.04 eV in the ab plane and 2.64 along c, with a root mean square of 2.91. On their own k-mesh, these sums have 0.97 states per eV and atom at the Fermi level.", "The resistivity times λ is 19.7 × 10⁻¹⁶ Ω m² in the ab plane and 25.0 along c, with a harmonic mean of 21.2."]}, "run_times": {"this_property": ["r²SCAN single point with band energies (12 atoms, 108 k-points, bands at 28 k-points): 26 s on 4 vCPUs (AMD EPYC).", "r²SCAN single point with band energies, 8 runs (12 atoms, 108 k-points): from 15 s (bands at 58 k-points) to 68 s (bands at 1,030 k-points) on 16 vCPUs (AMD EPYC), summing to 4.1 min.", "BoltzTraP2, band interpolation and Boltzmann transport, 5 runs (12 atoms, 9 bands): from 3 s (28 irreducible k-points) to 11 s (1,030 irreducible k-points) on 4 vCPUs (AMD EPYC), summing to 27 s.", "Together these used 69 vCPU-minutes."]}}